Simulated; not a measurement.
{"formula": "Ti3AlN", "space_group": "Pm-3m", "property": "pair of antisites", "of": {"defect": "Al and Ti on each other's sites", "charge": 0}, "method": {"name": "r²SCAN supercell, relaxed in a fixed cell", "program": "dft", "known_error": "It wasn't checked against measurement; in seven tests a larger cell changed it by up to 0.34 eV, and may change it by more where the two atoms aren't neighbours or leave their sites."}, "notes": ["Two nearby atoms of unlike elements, from among Al and Ti, were exchanged in a supercell of 60 atoms that repeats every 10.1 Å, and all atoms were relaxed in the fixed cell.", "The remaining notes are on the crystal's structure and ground state.", "A real form can lie above another if it is made at high pressure or temperature. DFT can also misrank two forms, as r²SCAN puts rutile above anatase, and hcp Co above bcc."], "values": {"energy_to_exchange_two_nearby_atoms_eV": 1.55}, "structure": {"cell": {"a": 4.111}, "sites": [["Ti", "3c", 0, 0.5, 0.5], ["Al", "1a", 0, 0, 0], ["N", "1b", 0.5, 0.5, 0.5]], "relaxed_in": "r²SCAN", "starting_structure": "a calculated one from the Materials Project"}, "ground_state": {"method": "r²SCAN", "program": "dft", "energy_above_hull_meV_per_atom": 54, "magnetic_order": "none"}, "notes_on_the_results": {"notes": ["The pair is Al–Ti (2.91 Å), whose exchange takes 1.55 eV.", "The mean distance to the atoms that were nearest to each site goes from 2.91 to 2.88 Å with Ti on Al's site (11 Ti and 1 Al, which end at 2.81 to 3.03 Å) and from 2.06 to 1.99 Å with Al on Ti's site (2 N).", "The swap is set against the supercell relaxed without it, which lies 0.04 eV under the undistorted crystal. A learned potential (PET-OMat) gave DFT its first guess, and found no other low minimum by pushing the atoms around this pair, leaving aside any in which it goes back.", "The remaining notes are on the crystal's structure and ground state.", "The crystal lies 54 meV per atom above another structure of this formula, one built by analogy with a form of Hf₃AlN, in space group Cmcm."]}, "run_times": {"this_property": ["The learned potential PET-OMat, relaxations of a supercell with an antisite pair (60 atoms, 1 defect position): 21 s on 16 vCPUs (Intel Xeon).", "r²SCAN relaxation in a fixed cell, 2 runs (60 atoms, 3×3×3 k-mesh): 1.9 min (5 steps) and 2.0 min (6 steps) on 16 vCPUs (AMD EPYC).", "r²SCAN single point, 4 runs (60 atoms): from 2.0 min (3×3×3 k-mesh, spin-polarised) to 4.4 min (192 k-points) on 16 vCPUs (AMD EPYC), summing to 13 min.", "r²SCAN single point, 2 runs (5 atoms): 7 s (324 k-points) and 21 s (2,304 k-points) on 4 vCPUs (Intel Xeon 6975P-C).", "Together these used 4.6 vCPU-hours.", "Its runs, timed or not, include those on the perfect crystal."]}}